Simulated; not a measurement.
{"title": "Electromigration barriers: the Ru adatom on Ru(10-12)", "crystal": {"formula": "Ru", "structure": "hcp", "space group": "P6_3/mmc (194)", "r²SCAN conventional cell's edges in Å, and its angles": [2.704, 2.704, 4.262, 90.0, 90.0, 120.0]}, "face": "An ideal cut, bare and relaxed, with no search for a reconstruction. Of this plane's 2 ideal cuts it's the lowest in r²SCAN. Those cuts are all between whole layers. A face with only part of its top layer wasn't among them, and can be lower.", "method": "Plane-wave PAW DFT, in a periodic slab of 72 atoms, 8.8 Å thick, with its lowest layers held, about 15 Å of vacuum and a dipole correction, at the perfect crystal's lattice at 0 K, with no spin–orbit coupling or zero-point energy. The learned potential PET-MAD proposed the starting structures, and gives none of the values. Structures and vibrations are r²SCAN's, without spin, with 0.25 eV of Gaussian smearing and k-points about 0.25 Å⁻¹ apart. Energies are single points on an interpolated mesh that is twice as fine, extrapolated from 0.15 eV of smearing to none, each with a search for lower electronic and magnetic states at 0.31 Å⁻¹. PBEsol and RPBE take those structures, scaled to their own volumes of the crystal. The smooth cutoff's middle is 450 eV in r²SCAN and 360 eV in the others. The vibrations of the saddle of hop 2 were run separately, in 8 minutes on an H100, and aren't among its listed runs.", "lab_check": "This method missed its lab check. The main method differed from 11 measured barriers of a metal's own adatom, on faces of Al, Cu, Ir, Rh and W, by 22% on average (9 too high), and gave no value for 1 more. Our limit for passing is 20%. Vacancies, formation energies and compounds' faces are unchecked.", "our_tests": "In r²SCAN, on pure metals, larger slabs moved 47 defects' easiest barriers on average by 5% of their mean size (0.29 eV at most, and 8 by over 10%), their formation energies by 10% (0.22 eV, and 22), and 39 activation energies by 4% (0.28 eV, and 7). Denser k-points moved barriers and activation energies by under 1% on average, and δD's prefactor by up to twofold. Compounds' faces weren't tested so. A search can miss a lower form or route. ", "about": "As this defect travels it carries 1 Ru atom with it. A migration barrier is the highest saddle of the lowest route found on which the defect advances without end, over the lowest form that has the same atoms, which needn't lie on that route. How much it carries depends on its number too, so the activation energy adds its formation energy, with atoms taken from or given to the bulk. δD is its number per area in equilibrium, with its vibrations' entropy, times its diffusion coefficient and an atom's volume, on a terrace with no steps or thermal expansion. Neither δD nor the activation energy is given where it forms for under 0.15 eV in this slab, since a face with so cheap a defect wouldn't stay as it was cut. Rates are from classical harmonic transition-state theory, with the forms in equilibrium with each other, and are poor for barriers under about 0.15 eV. All methods use r²SCAN's vibrations of all the free atoms, in which any mode under 0.9 THz counts as that, but for a saddle's unstable one. Diffusion is that of a walk on the listed hops. A hop with no prefactor of its own takes that of r²SCAN's limiting one, and a form with no vibrations of its own takes the entropy of r²SCAN's lowest. The walk's count of parallel paths can be threefold off. The temperatures stand for a working chip, an accelerated test and the hottest step in making its wiring, at zero pressure. The current's force isn't calculated here. Lengths are in Å, volumes in Å³, charges in e and moments in μB. Directions have three indices. Bader charges are rough, and are left out where the program found their basins unstable.", "search": {"about": "The potential tried the extra atom's hops, alone and in exchange with a neighbour. The defect could have at most two further misplaced atoms or empty sites, within about 5 Å, and no deeper than 1.6 Å. It sought no saddle over 7 eV. r²SCAN screened the likely hops by single points, and refined the lowest routes by climbing-image elastic bands.", "on the potential": {"forms": 5, "elastic bands": 68}, "in r²SCAN": {"single points": 10, "relaxations": 2, "elastic bands": 3}}, "formation energy of its lowest form, eV": {"r²SCAN": 0.31, "PBEsol": 0.41, "RPBE": 0.32, "spread": "0.10 eV, or 28% of their mean size"}, "supercell": [[8.1127, -6.3327, 0.0], [8.1127, 6.3327, 0.0], [0.0, 0.0, 24.0]], "top layers of the clean face, in r²SCAN": {"Ru": {"mean Bader charge": -0.03, "mean moment": 0.0}}, "forms, with energies over each method's lowest": [{"form": 1, "energy, eV": {"r²SCAN": 0.0, "PBEsol": 0.0, "RPBE": 0.0}, "in r²SCAN": {"parts": [{"part": "Ru adatom", "height over the top": 0.45, "straight beneath": "no atom", "neighbours": {"Ru": "4 at 2.51, 1 at 2.70"}, "Bader charge": -0.01, "moment": 1.12}], "structure": {"elements, in order": "Ru73", "positions": [[8.1127, -4.1442, 6.5], [9.4648, -2.1327, 7.5508], [1.3521, 0.4563, 8.0761], [8.1127, -3.8648, 9.1269], [8.1127, -1.2759, 9.6523], [10.8169, -4.1442, 6.5], [12.169, -2.1327, 7.5508], [4.0563, 0.4563, 8.0761], [10.8169, -3.8648, 9.1269], [10.8169, -1.2759, 9.6523], [5.4085, 2.1885, 6.5], [6.7606, 4.2, 7.5508], [6.7606, 0.4563, 8.0761], [5.4085, 2.4679, 9.1269], [13.5211, -1.2759, 9.6523], [8.1127, 2.1885, 6.5], [9.4648, 4.2, 7.5508], [9.4648, 0.4563, 8.0761], [8.1127, 2.4679, 9.1269], [8.1127, 5.0568, 9.6523], [10.8169, 2.1885, 6.5], [4.0563, -2.1327, 7.5508], [12.169, 0.4563, 8.0761], [10.8169, 2.4679, 9.1269], [2.7042, -1.2759, 9.6523], [5.4085, -4.1442, 6.5], [6.7606, -2.1327, 7.5508], [14.8732, 0.4563, 8.0761], [5.4085, -3.8648, 9.1269], [5.4085, -1.2759, 9.6523], [1.3528, 0.7209, 10.6751], [9.4682, -3.005, 11.2368], [8.1127, -0.998, 12.2838], [8.1126, -4.7632, 12.8109], [9.4978, -2.7374, 13.8753], [9.509, -0.1695, 14.3783], [8.1127, -4.4215, 15.2748], [4.0519, 0.7183, 10.6732], [12.1669, -3.0129, 11.2316], [10.8186, -0.9967, 12.2693], [2.7052, 1.5708, 12.8135], [12.1624, -2.7686, 13.8694], [12.1672, -0.1156, 14.3251], [2.7239, 1.8538, 15.2896], [6.7607, 0.7202, 10.6778], [6.7685, 3.3222, 11.2467], [13.5225, -1.0159, 12.2749], [5.3942, 1.6036, 12.7919], [6.77, 3.5637, 13.8716], [14.8785, -0.1243, 14.3394], [5.4121, 1.861, 15.2688], [9.4646, 0.7202, 10.6779], [9.4569, 3.3222, 11.2467], [8.1126, 5.3252, 12.284], [8.1127, 1.584, 12.8214], [9.4554, 3.5638, 13.8716], [1.3469, -0.1244, 14.3393], [8.1126, 1.842, 15.2999], [12.1735, 0.7183, 10.6732], [4.0584, -3.0129, 11.2317], [2.7028, -1.0158, 12.2749], [10.831, 1.6036, 12.7918], [4.0628, -2.7687, 13.8693], [4.0582, -0.1156, 14.3251], [10.813, 1.8609, 15.2687], [14.8725, 0.721, 10.6751], [6.7571, -3.0051, 11.2367], [5.4068, -0.9967, 12.2693], [13.5201, 1.5707, 12.8134], [6.7276, -2.7373, 13.8753], [6.7163, -0.1695, 14.3782], [13.5014, 1.8538, 15.2896], [-0.0003, 4.5759, 15.7311]]}}}, {"form": 2, "energy, eV": {"r²SCAN": 1.53, "PBEsol": 1.62, "RPBE": 1.29}, "in r²SCAN": {"parts": [{"part": "Ru adatom", "height over the top": 1.54, "straight beneath": "Ru, 6.2 down", "neighbours": {"Ru": "2 at 2.30, 1 at 2.65"}, "moment": 0.29}]}}], "hops, with energies likewise": [{"hop": 1, "from form": 1, "to form": 1, "moves": ["Ru goes 2.7 Å"], "saddle, eV": {"r²SCAN": 0.93, "PBEsol": 1.07, "RPBE": 0.94}, "r²SCAN Vineyard prefactor from form 1, THz": 3.8}, {"hop": 2, "from form": 2, "to form": 1, "moves": ["Ru goes 3.16 Å"], "saddle, eV": {"r²SCAN": 1.68, "PBEsol": 1.93, "RPBE": 1.6}, "r²SCAN Vineyard prefactor from form 1, THz": 12.0}, {"hop": 3, "from form": 1, "to form": 2, "moves": ["Ru goes 4.08 Å"], "saddle, eV": {"r²SCAN": 1.87, "PBEsol": 2.04, "RPBE": 1.65}, "r²SCAN Vineyard prefactor from form 1, THz": 1.9, "note": "To within 0.15 Å, its saddle is also that of this hop in another orientation, and they share its rate in the diffusion."}], "directions": {"along [010]": {"the hops in one period of r²SCAN's route, each in some orientation and sense": [1], "limiting hop": {"r²SCAN": 1, "PBEsol": 1, "RPBE": 1}, "migration barrier, eV": {"r²SCAN": 0.93, "PBEsol": 1.07, "RPBE": 0.94, "spread": "0.14 eV, or 14% of their mean size"}, "activation energy, with its formation, eV": {"r²SCAN": 1.24, "PBEsol": 1.48, "RPBE": 1.26, "spread": "0.23 eV, or 18% of their mean size"}, "rates": {"r²SCAN unstable mode, i THz": 1.8, "r²SCAN Vineyard prefactor from form 1, in the fixed cell, THz": 3.8, "log10 of the passages over one such saddle each way, per second, over the number of defects in the lowest form": {"100 °C": {"r²SCAN": 0.0, "PBEsol": -1.8, "RPBE": -0.1, "spread": 1.8}, "300 °C": {"r²SCAN": 4.4, "PBEsol": 3.2, "RPBE": 4.4, "spread": 1.2}, "400 °C": {"r²SCAN": 5.6, "PBEsol": 4.6, "RPBE": 5.6, "spread": 1.0}}}, "log10 of the defect's own diffusion coefficient at 300 °C, in cm²/s": {"r²SCAN": -10.7, "PBEsol": -11.9, "RPBE": -10.8}, "log10 of δD, in cm³/s": {"100 °C": {"r²SCAN": -27.0, "PBEsol": -30.1, "RPBE": -27.2, "spread": 3.1}, "300 °C": {"r²SCAN": -21.1, "PBEsol": -23.2, "RPBE": -21.2, "spread": 2.1}, "400 °C": {"r²SCAN": -19.5, "PBEsol": -21.2, "RPBE": -19.6, "spread": 1.7}}, "limiting saddle, in r²SCAN": {"moving atoms": [{"element": "Ru", "off the straight line": 0.32, "neighbours": {"Ru": "2 at 2.37, 2 at 2.81"}, "Bader charge": 0.05, "moment": 1.73}], "structure": {"elements, in order": "Ru73", "positions": [[8.1127, -4.1442, 6.5], [9.4648, -2.1327, 7.5508], [1.3521, 0.4563, 8.0761], [8.1127, -3.8648, 9.1269], [8.1127, -1.2759, 9.6523], [10.8169, -4.1442, 6.5], [12.169, -2.1327, 7.5508], [4.0563, 0.4563, 8.0761], [10.8169, -3.8648, 9.1269], [10.8169, -1.2759, 9.6523], [5.4085, 2.1885, 6.5], [6.7606, 4.2, 7.5508], [6.7606, 0.4563, 8.0761], [5.4085, 2.4679, 9.1269], [13.5211, -1.2759, 9.6523], [8.1127, 2.1885, 6.5], [9.4648, 4.2, 7.5508], [9.4648, 0.4563, 8.0761], [8.1127, 2.4679, 9.1269], [8.1127, 5.0568, 9.6523], [10.8169, 2.1885, 6.5], [4.0563, -2.1327, 7.5508], [12.169, 0.4563, 8.0761], [10.8169, 2.4679, 9.1269], [2.7042, -1.2759, 9.6523], [5.4085, -4.1442, 6.5], [6.7606, -2.1327, 7.5508], [14.8732, 0.4563, 8.0761], [5.4085, -3.8648, 9.1269], [5.4085, -1.2759, 9.6523], [1.3521, 0.7237, 10.6778], [9.4648, -2.9941, 11.1775], [8.116, -0.9897, 12.2802], [8.0957, -4.784, 12.8057], [9.4648, -2.8355, 13.7366], [9.4648, -0.1727, 14.4265], [8.1383, -4.378, 15.2887], [4.0589, 0.7251, 10.6747], [12.173, -2.9984, 11.2363], [10.8136, -0.9897, 12.2802], [2.7212, 1.5487, 12.8057], [12.1729, -2.7521, 13.857], [12.1789, -0.1103, 14.3478], [2.6787, 1.9547, 15.2886], [6.7601, 0.7206, 10.6834], [6.7619, 3.3241, 11.242], [13.5229, -1.0038, 12.2804], [5.4044, 1.5762, 12.8231], [6.7685, 3.5616, 13.8781], [14.8767, -0.1191, 14.3457], [5.3981, 1.8842, 15.2878], [9.4648, 0.7268, 10.6804], [9.4648, 3.327, 11.2427], [8.1102, 5.3209, 12.2932], [8.1117, 1.5949, 12.8102], [9.4648, 3.5747, 13.8709], [1.3521, -0.1017, 14.3532], [8.1096, 1.8644, 15.2856], [12.1695, 0.7206, 10.6834], [4.055, -3.0086, 11.242], [2.7067, -1.0117, 12.2932], [10.8179, 1.5949, 12.8102], [4.0484, -2.7711, 13.8781], [4.0529, -0.119, 14.3457], [10.82, 1.8644, 15.2856], [14.8707, 0.7251, 10.6746], [6.7566, -2.9984, 11.2363], [5.4067, -1.0038, 12.2804], [13.5252, 1.5763, 12.8231], [6.7567, -2.7521, 13.857], [6.7507, -0.1103, 14.3478], [13.5315, 1.8842, 15.2877], [1.3522, 4.3414, 15.9492]]}}}, "across [010]": {"the hops in one period of r²SCAN's route, each in some orientation and sense": [3, 2], "limiting hop": {"r²SCAN": 3, "PBEsol": 3, "RPBE": 3}, "migration barrier, eV": {"r²SCAN": 1.87, "PBEsol": 2.04, "RPBE": 1.65, "spread": "0.39 eV, or 21% of their mean size"}, "activation energy, with its formation, eV": {"r²SCAN": 2.18, "PBEsol": 2.45, "RPBE": 1.97, "spread": "0.48 eV, or 22% of their mean size"}, "rates": {"r²SCAN unstable mode, i THz": 1.8, "r²SCAN Vineyard prefactor from form 1, in the fixed cell, THz": 1.9, "log10 of the passages over one such saddle each way, per second, over the number of defects in the lowest form": {"100 °C": {"r²SCAN": -13.0, "PBEsol": -15.3, "RPBE": -10.0, "spread": 5.3}, "300 °C": {"r²SCAN": -4.2, "PBEsol": -5.7, "RPBE": -2.2, "spread": 3.5}, "400 °C": {"r²SCAN": -1.8, "PBEsol": -3.0, "RPBE": -0.1, "spread": 2.9}}}, "log10 of the defect's own diffusion coefficient at 300 °C, in cm²/s": {"r²SCAN": -18.6, "PBEsol": -20.1, "RPBE": -16.6}, "log10 of δD, in cm³/s": {"100 °C": {"r²SCAN": -39.3, "PBEsol": -42.8, "RPBE": -36.4, "spread": 6.4}, "300 °C": {"r²SCAN": -29.0, "PBEsol": -31.3, "RPBE": -27.1, "spread": 4.2}, "400 °C": {"r²SCAN": -26.1, "PBEsol": -28.1, "RPBE": -24.5, "spread": 3.6}}, "limiting saddle, in r²SCAN": {"moving atoms": [{"element": "Ru", "off the straight line": 0.63, "neighbours": {"Ru": "2 at 2.26"}, "Bader charge": -0.03, "moment": 1.35}], "structure": {"elements, in order": "Ru73", "positions": [[8.1127, -4.1442, 6.5], [9.4648, -2.1327, 7.5508], [1.3521, 0.4563, 8.0761], [8.1127, -3.8648, 9.1269], [8.1127, -1.2759, 9.6523], [10.8169, -4.1442, 6.5], [12.169, -2.1327, 7.5508], [4.0563, 0.4563, 8.0761], [10.8169, -3.8648, 9.1269], [10.8169, -1.2759, 9.6523], [5.4085, 2.1885, 6.5], [6.7606, 4.2, 7.5508], [6.7606, 0.4563, 8.0761], [5.4085, 2.4679, 9.1269], [13.5211, -1.2759, 9.6523], [8.1127, 2.1885, 6.5], [9.4648, 4.2, 7.5508], [9.4648, 0.4563, 8.0761], [8.1127, 2.4679, 9.1269], [8.1127, 5.0568, 9.6523], [10.8169, 2.1885, 6.5], [4.0563, -2.1327, 7.5508], [12.169, 0.4563, 8.0761], [10.8169, 2.4679, 9.1269], [2.7042, -1.2759, 9.6523], [5.4085, -4.1442, 6.5], [6.7606, -2.1327, 7.5508], [14.8732, 0.4563, 8.0761], [5.4085, -3.8648, 9.1269], [5.4085, -1.2759, 9.6523], [1.3521, 0.7118, 10.6695], [9.4648, -3.0096, 11.2645], [8.1162, -1.0161, 12.2793], [8.1126, -4.7696, 12.8047], [9.4648, -2.7551, 13.8958], [9.4648, -0.119, 14.3349], [7.9605, -4.4535, 15.3045], [4.056, 0.722, 10.676], [12.1696, -3.0075, 11.2383], [10.8135, -1.0161, 12.2793], [2.7043, 1.5631, 12.8048], [12.1923, -2.7456, 13.8479], [12.1585, -0.1118, 14.3226], [2.8566, 1.8792, 15.3046], [6.7624, 0.7205, 10.6699], [6.7645, 3.3293, 11.236], [13.5246, -1.0032, 12.2665], [5.4121, 1.5754, 12.8003], [6.7675, 3.5648, 13.8525], [14.8327, -0.141, 14.3332], [5.4224, 1.8721, 15.2665], [9.4648, 0.723, 10.6677], [9.4648, 3.3319, 11.2377], [8.1103, 5.3431, 12.2926], [8.1223, 1.58, 12.8081], [9.4648, 3.5859, 13.8644], [1.3521, -0.1211, 14.3671], [8.1361, 1.8735, 15.2741], [12.1672, 0.7205, 10.6699], [4.0525, -3.0033, 11.236], [2.7066, -0.9896, 12.2926], [10.8073, 1.58, 12.8082], [4.0494, -2.7679, 13.8525], [4.0967, -0.141, 14.3332], [10.7934, 1.8735, 15.2741], [14.8736, 0.722, 10.676], [6.76, -3.0075, 11.2383], [5.4049, -1.0031, 12.2665], [13.5175, 1.5754, 12.8003], [6.7372, -2.7456, 13.8479], [6.7712, -0.1119, 14.3226], [13.5072, 1.8721, 15.2664], [1.352, 2.1471, 16.9716]]}}}}, "repeated in a wider and thicker slab of 128 sites, with no vibrations": {"formation energy, eV": {"r²SCAN": 0.43, "PBEsol": 0.52, "RPBE": 0.43}, "migration barrier, eV": {"along [010]": {"r²SCAN": 0.89, "PBEsol": 1.04, "RPBE": 0.9}, "across [010]": {"r²SCAN": 1.78, "PBEsol": 1.97, "RPBE": 1.59}}, "notes": ["Some of its structures, but not all, have moments on the slab's held underside, and their magnetism lowers them by up to 0.28 eV in r²SCAN. So that much of its energies' differences may not be the defect's own.", "The search found other magnetic states, lower by up to 0.28 eV in r²SCAN and 0.06 eV in RPBE. Their energies are used, but their structures weren't relaxed again. r²SCAN tends to overstate metals' magnetism."]}, "for reference, copper's adatom on (111), calculated alike": {"migration barrier, eV": {"r²SCAN": 0.05, "PBEsol": 0.05, "RPBE": 0.05}, "activation energy, with its formation, eV": {"r²SCAN": 0.94, "PBEsol": 0.99, "RPBE": 0.75}}, "doubts": ["Some of these results are doubtful; see the notes after them."], "notes_on_the_results": {"doubts": ["The search found other magnetic states, lower by up to 0.23 eV in r²SCAN and 0.03 eV in RPBE. Their energies are used, but their structures weren't relaxed again. r²SCAN tends to overstate metals' magnetism."]}, "run_times": ["r²SCAN relaxation of the crystal, and its stresses in each functional, in the DFT code (2 atoms): 28 s on 16 vCPUs (AMD EPYC).", "r²SCAN relaxation of the clean face in the DFT code, 2 runs (12 to 16 atoms): 56 to 73 s each on 16 vCPUs (Intel Xeon).", "r²SCAN relaxation (72 atoms): 50 s on 16 vCPUs (Intel Xeon).", "r²SCAN single point, with a search for lower electronic states, in the DFT code, 12 runs (72 to 129 atoms): 45 to 186 s each on one H100.", "PBEsol single point, with a search for lower electronic states, in the DFT code, 9 runs (72 to 129 atoms): 14 to 29 s each on one H100.", "RPBE single point, with a search for lower electronic states, in the DFT code, 9 runs (72 to 129 atoms): 15 to 33 s each on one H100.", "r²SCAN vibrations in the DFT code (72 atoms): 51 s on one H100.", "search for forms and paths on a learned potential, 2 runs (73 to 129 atoms): 1,095 to 2,649 s each on 16 vCPUs (AMD EPYC).", "r²SCAN single points on proposed structures in the DFT code, 4 runs (73 to 129 atoms): 15 to 26 s each on one H100.", "r²SCAN relaxation, 5 runs (73 to 129 atoms): 10 to 14 s each on one H100.", "r²SCAN climbing-image elastic band in the DFT code, 6 runs (73 to 129 atoms): 31 to 69 s each on one H100.", "r²SCAN vibrations, for some of the atoms, in the DFT code, 6 runs (73 atoms): 108 to 131 s each on one H100.", "RPBE single point, with a search for lower electronic states, in the DFT code, 3 runs (129 atoms): 755 to 1,154 s each on 16 vCPUs (Intel Xeon, Intel Xeon 6975P-C, Intel Xeon Platinum 8488C).", "PBEsol single point, with a search for lower electronic states, in the DFT code, 3 runs (129 atoms): 552 to 1,020 s each on 16 vCPUs (AMD EPYC, Intel Xeon 6975P-C).", "r²SCAN single point, with a search for lower electronic states, in the DFT code, in which at least one calculation stopped for want of memory (129 atoms): 6,976 s on 16 vCPUs (AMD EPYC 9755)."]}